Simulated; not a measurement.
{"formula": "Y6Ir5Zn", "space_group": "Immm", "property": "orbital make-up of the electronic states", "method": {"name": "r²SCAN, with Löwdin's projections of the states", "program": "our DFT code", "known_error": "In our tests on 61 crystals, our DFT code and VASP agreed within 0.05 eV on a centre and 1 point on a share nine times in ten, but another choice of orbitals often changes a share by 10 to 60% of itself, and typically moves a centre by 0.1 eV, or by 0.3 for an early metal's d and 0.7 for a metal's p."}, "notes": ["Our DFT code projects the states on free atoms' orbitals, made orthogonal by Löwdin's method, and our own script averages over energy, so counts and shares are approximate.", "A shell's centre is the mean energy of the middle 80% of its filled states, over all its element's atoms, and its marks are the means around their 10% and 90% points. Its count includes its share of the bonds, so a formally empty shell has one too.", "In our tests against measurement (in arXiv:1505.05245 and arXiv:2007.11150), r²SCAN put the d states of Zn and Cd 1.6 to 3.2 eV too high.", "Energies are from the Fermi level, and states are counted down to −12 eV, or −17 for Y 4d and Zn 3d. A shell may have gaps between its marks, so its centre is a mean and needn't be a level. Weight in a distant band can pull a mark far out, and the centre too.", "Densities of states are of both spins, and are converged to about 5%, except beside narrow peaks and in dips. Those at the Fermi level are averaged over about 0.1 eV, so beside a steep edge they take in its tail.", "The rest of the states lies in shells that aren't named, such as most elements' outer s, or in no orbital, as between the atoms. Most metals' empty p shells aren't projected on, so their neighbours' counts and shares take in part of that weight.", "The d shell of Y is wide enough to take in part of the neighbours' states, so its weight in the filled states and at the Fermi level can be too high.", "These states are calculated without spin–orbit coupling, which would split Ir 5d."], "structure": {"cell": {"a": 4.87, "b": 6.814, "c": 14.653}, "sites": [["Y", "4g", 0, 0.2442, 0], ["Y", "8l", 0, 0.2527, 0.3309], ["Ir", "2b", 0, 0.5, 0.5], ["Ir", "4i", 0, 0, 0.167], ["Ir", "4j", 0.5, 0, 0.3359], ["Zn", "2c", 0.5, 0.5, 0]], "relaxed_in": "r²SCAN", "starting_structure": "a calculated one from the Alexandria database"}, "values": {"filled_shells": {"Y 4d": {"electrons_per_atom": 2.2, "centre_eV": -2.71, "lower_mark_eV": -4.5, "upper_mark_eV": -0.7}, "Ir 5d": {"electrons_per_atom": 8.1, "centre_eV": -2.53, "lower_mark_eV": -3.7, "upper_mark_eV": -1.5}, "Zn 3d": {"electrons_per_atom": 9.9, "centre_eV": -7.6, "lower_mark_eV": -7.6, "upper_mark_eV": -7.6}}, "states_at_the_fermi_level_per_eV_per_atom": 0.46, "mean_states_per_eV_per_atom_in_ranges_from_the_fermi_level": {"−1.5 to 0 eV": 0.46, "−0.3 to 0 eV": 0.45, "0 to 0.3 eV": 0.41, "0 to 1.5 eV": 0.55}, "shares_at_the_fermi_level_percent": {"Ir 5d": 38, "Y 4d": 38, "the rest": 24}, "states_at_the_fermi_level_per_eV_per_atom_of_its_element": {"Y 4d": 0.34, "Ir 5d": 0.41, "Zn 3d": 0.011}}, "ground_state": {"method": "r²SCAN", "program": "our DFT code", "energy_above_hull_meV_per_atom": 49, "magnetic_order": "none"}, "notes_on_the_results": {"notes": ["Within 1.5 eV of the Fermi level the density of states, per eV and atom and averaged over about 0.1 eV, is highest (0.74) at the upper end of that range. Within 1.5 eV of the Fermi level it is lowest (0.32) at −0.70 eV."]}, "run_times": {"this_property": ["Our DFT code, r²SCAN single point with density of states (12 atoms, 8×8×8 k-mesh, 14×14×14 k-mesh for the density of states): 92 s on 16 vCPUs (Intel Xeon)."]}}